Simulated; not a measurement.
{"formula": "La3OS2", "space_group": "P-3m1", "property": "relaxed structure and formation energy", "method": {"name": "r²SCAN", "program": "dft", "known_error": "On compounds other than oxides and halides in our tests, it missed measured formation enthalpies by 0.06 eV per atom and volumes by 1.6% on average. Its competing phases and elements may have used any of our builds. Put on one zero, their energies agreed within 0.13 meV per atom in nine of ten, but about one magnetic run in fifty ended in another state."}, "notes": ["A learned potential took the relaxation's first steps, and DFT finished it. No distortion of lower symmetry was looked for, except any that an order of spins or orbitals brings, so the crystal may be unstable against one.", "The hull is built from a list of measured and predicted phases of these elements, in the same method. Most of those were relaxed by a learned potential and then loosely by DFT, which in a few left the potential's cell as it was.", "The states at the Fermi level are averaged over about 0.1 eV.", "A label such as La1 counts that element's sites, in the structure's order.", "The formation energy is relative to double hcp La, O₂ molecules and orthorhombic S₈.", "Our list of phases has no other structure of this formula, so none was compared."], "values": {"formation_energy_eV_per_atom": -2.579, "energy_above_hull_meV_per_atom": 81, "cohesive_energy_eV_per_atom": 6.0, "band_gap_eV": 0.0, "states_at_fermi_level_per_eV_per_atom": 0.48, "unenhanced_sommerfeld_coefficient_mJ_per_K2_per_mol_of_atoms": 1.14, "density_g_per_cm3": 6.12, "volume_Å3_per_atom": 22.46, "magnetic_order": "none", "dimensions_of_bonding": 3, "is_polar": false, "nearest_neighbours_Å": {"La–O": 2.66, "La–S": 2.91}, "neighbours": {"La1": "6 S at 2.92 Å and 6 La at 3.95 Å [LaS₆ octahedron, angles 85 to 95°]", "La2": "3 O at 2.66 Å, 3 S at 2.91 Å and 3 La at 3.56 Å [LaO₃S₃ octahedron, angles 85 to 96°]", "O": "6 La at 2.66 Å", "S": "6 La (3 at 2.91 and 3 at 2.92 Å)"}, "lowest_mixture_of_other_formulas": [{"formula": "LaS", "space_group": "Fm-3m", "share_of_atoms": 0.5, "formation_energy_eV_per_atom": -2.435, "structure_is_from": "the Materials Project"}, {"formula": "La2O2S", "space_group": "P-3m1", "share_of_atoms": 0.417, "formation_energy_eV_per_atom": -3.46, "structure_is_from": "the Materials Project"}, {"formula": "La", "share_of_atoms": 0.083}], "energy_above_that_mixture_meV_per_atom": 81}, "structure": {"cell": {"a": 3.946, "c": 9.99}, "sites": [["La", "1a", 0, 0, 0], ["La", "2d", "1/3", "2/3", 0.3634], ["O", "1b", 0, 0, 0.5], ["S", "2d", "1/3", "2/3", 0.8179]], "relaxed_in": "r²SCAN", "before_relaxation": {"source": "a calculated one from the Open Quantum Materials Database", "space_group": "P-3m1", "cell": {"a": 3.945, "c": 9.918}, "sites": [["La", "1a", 0, 0, 0], ["La", "2d", "1/3", "2/3", 0.3607], ["O", "1b", 0, 0, 0.5], ["S", "2d", "1/3", "2/3", 0.8185]]}}, "notes_on_the_results": {"notes": ["Through its 6 S, La1 shares edges with 12 La, and corners with 6 La (La–S–La 180°). Through its 3 O and 3 S, La2 shares edges with 12 La, and corners with 6 La (La–O/S–La 180°).", "No lower state came from starting with parallel spins."]}, "run_times": {"relaxation_and_ground_state": ["The learned potential PET-MAD, first guess at the structure, which DFT may not use (6 atoms): 13 s on 4 vCPUs (Intel Xeon).", "r²SCAN single point, 5 runs (6 atoms): from 13 s (243 k-points, spin-polarised, light settings) to 22 s (845 k-points) on 4 vCPUs (Intel Xeon), summing to 82 s.", "r²SCAN relaxation (6 atoms, 400 k-points, 5 steps): 19 s on 4 vCPUs (Intel Xeon).", "r²SCAN single point with band energies (6 atoms, 400 k-points, bands at 235 k-points): 22 s on 4 vCPUs (Intel Xeon).", "Together these used 9.1 vCPU-minutes."]}}